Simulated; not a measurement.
{"formula": "Nb2FeSi2", "space_group": "Immm", "property": "magnetic ground state among collinear orders", "method": {"name": "r²SCAN", "program": "dft", "known_error": "On metals of V to Ni other than oxides and halides in our tests, it told rightly whether a magnet has a net moment or is an antiferromagnet in 82 of 96, made strong magnets' net moments 14% too large on average, and gave moments to 13 of 22 that have no magnetic order. Its competing phases and elements may have used any of our builds. Put on one zero, their energies agreed within 0.13 meV per atom in nine of ten, but about one magnetic run in fifty ended in another state."}, "notes": ["The moments are spins alone, and a site's is that within a sphere whose radius is about 0.4 of its atom's shortest bond.", "Moments that are too large can reverse the polarisation's sign, as they do in iron.", "r²SCAN puts the magnetic metals Cr, Fe and Co too low in energy beside many of their compounds, so one that has been made can seem unstable, most of all where that element is among its competing phases.", "In our tests r²SCAN made most magnetic metals' net moments too large, a few by over half. A weak moment can be several times too large, and even a large one may not be real."], "caution": "Some of these results are doubtful; see the notes after them.", "values": {"magnetic_order": "ferromagnetic", "kind_of_order_is_decided_in_this_method": false, "net_moment_μB_per_formula_unit": 1.83, "magnetisation_T": 0.3, "site_moments_μB": {"Fe": 1.9}, "spin_polarisation_at_fermi_level_percent": -46, "list_of_orders": [{"order": "parallel spins", "energy_meV_per_magnetic_atom": 0}, {"order": "spins opposed in all of the Fe–Fe pairs at 3.68 Å, half at 4.96 Å and all at 5.05 Å", "energy_meV_per_magnetic_atom": 19.7}, {"order": "spins opposed in all of the Fe–Fe pairs at 3.68 Å, half at 4.96 Å and half at 5.05 Å", "energy_meV_per_magnetic_atom": 48}, {"order": "spins opposed in all of the Fe–Fe pairs at 3.68 Å, half at 4.96 Å and none at 5.05 Å", "energy_meV_per_magnetic_atom": 54}]}, "structure": {"cell": {"a": 3.676, "b": 5.051, "c": 7.718}, "sites": [["Nb", "4i", 0, 0, 0.2982], ["Fe", "2b", 0, 0.5, 0.5], ["Si", "4g", 0, 0.2643, 0]], "relaxed_in": "r²SCAN", "starting_structure": "a guess, made by putting other elements into another crystal's structure, and relaxing or resizing it with learned potentials"}, "ground_state": {"method": "r²SCAN", "program": "dft", "energy_above_hull_meV_per_atom": 15}, "notes_on_the_results": {"notes": ["By their coarse meshes of k-points, the list's energies can be several meV off.", "The polarisation is averaged over about 0.1 eV, and is negative since it favours the minority spin.", "The magnetic order is undecided, since the lowest states are too close to rank with confidence. One of them has opposed spins and no net moment, and the values are for another.", "This is the lowest state found from 13 collinear starts. The list's distances and energies, per Fe, are from rougher runs with fewer k-points, on the structure relaxed from parallel spins. With the two compared states relaxed and with the full k-points, the best other state lies 3.7 meV per Fe higher. The list leaves out further states, from +64 up.", "The best other state, which lay at +19.7 meV per Fe in the rougher runs, has relaxed into a structure that differs from the ground state's by a strain of up to 1.6% and shifts of up to 0.03 Å. A start with parallel spins that is relaxed from there reaches no clearly lower form."]}}